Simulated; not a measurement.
{"material": "amorphous SiO₂/largely crystalline HfO₂ with an oxide layer of Tc", "family": "dipole layers between amorphous silica and largely crystalline hafnia", "design": {"dopant": "Tc", "codopant": null, "share": 50}, "added_cations_1e14_per_cm2": {"Tc": 7.26}, "method": "Learned potentials made this structure. NEP89 quenched the two films, and PET-MAD relaxed them, and then, with every mass set to 25 u, melted the middle of the stack at 5000 K, held it at 3200 K for 4.5 ps, cooled it to 1400 K in 9 ps and then to 100 K, and relaxed it. r²SCAN at 500 eV (PAW, Γ point, dipole correction) then relaxed it for up to 12 steps, towards 0.12 eV/Å. Atoms tagged 0 stayed where the potentials put them, and those tagged 2 moved as one body. The undoped stacks' and crystalline oxides' values were calculated beforehand in the DFT code, with the same PAW files. A threshold shift is the vacuum step of a blank, which is the same stack with a layer of HfO₂, less this stack's. In trials with Tc alone, no chain of bonds joined the silica to the hafnia in 8 of 11 cells. The shift of such a cell is that of two separate faces with the oxide between them, and not of a bonded gate stack.", "check_against_measurements": "This method missed its check: for six elements, differences between mean shifts were 0.32 V off, where 0.25 was allowed and predicting no change gives 0.44. That supports a large change's direction, and not its size. The other quantities are unchecked. No measured shift was compared for Tc.", "limits": "There is no silicon channel, gate metal or fixed charge, and the layer was put at the interface by hand. The potentials have no explicit long-range electrostatics. PET-MAD's energies favour large dipoles more than r²SCAN's do, so it probably exaggerates differences between layers. The slab's free faces can set its gap. The melt's height is fixed by an assumed volume for each oxide, which the added thickness mostly repeats.", "note": "This is one small glass. Its step scatters from glass to glass by 0.6 to 1.2 V, depending on the layer, so only the mean of many is a prediction. A state's shares are as the DFT code divides it among the atoms, and another division would give other shares.", "zero_of_the_shifts": "The blank only adds HfO₂ to HfO₂, which should shift nothing, yet its vacuum step lies 0.26 ± 0.05 V from that of the stack with no layer, for an unknown cause. So the zero of these shifts is unsure by about that much, and those from the blank were mostly more negative than the measured ones.", "r2SCAN": {"vacuum_step_hafnia_less_silica_eV": 0.446, "slab_gap_eV": 0.788, "highest_filled_state_shares": {"O": 0.96, "Si": 0.0, "Hf": 0.04, "Tc": 0.0}, "lowest_empty_state_shares": {"O": 0.5, "Si": 0.01, "Hf": 0.0, "Tc": 0.49}, "threshold_shift_V": -2.064, "largest_force_left_eV_per_angstrom": 2.675, "dopants": {"Tc": {"effective_coordination_number": 3.73, "oxygen_bond_angstrom": 1.706, "share_of_its_oxygens_on_Si": 0.06, "share_of_its_oxygens_on_Hf": 0.29}}, "Si_O_Si_bridges": 47, "oxygens_on_one_Si": 2, "O_O_bonds": 0}, "structure_from_the_learned_potentials": {"cell_angstrom": [10.5, 10.5, 32.0], "elements": "O O O O Si O Si O O O O O Si O O Si Si Si O Si Si O O O Si O Si O O Si O O O Si O O O O O Si Si O O Si O O O O O Si Si O O O O O O Si Si O Si O O O Si Si O O Si O O Si O O Hf Hf O O O O O O O O O Hf Hf O Hf O Hf Hf Hf Hf O O Hf O Hf O O O O O O O O Hf Hf O Hf Hf Hf O O O Hf O O O O O O Hf O Hf O O O O O O Hf Hf O O O Hf O O O O Hf Hf O O O O Tc O Tc O O O O O O Tc O O O O O O O O Tc Tc O O O Tc Tc O O O Tc O O O", "tags": "101100001101111010111001000011101101111100010001011101000000111001010010112112121122211212111222212212111212222211222221211211111212212111122212111111111111111111111111111111111111", "positions_angstrom": [[4.316, 7.44, 10.287], [8.443, 6.073, 7.566], [6.189, 5.442, 11.956], [5.255, 9.736, 11.561], [9.724, 2.888, 8.048], [2.887, 0.908, 7.752], [4.263, 3.494, 6.72], [10.034, 6.24, 5.556], [1.017, 9.35, 9.691], [1.124, 0.573, 11.799], [4.219, 4.968, 6.053], [10.141, 6.703, 9.939], [3.395, 1.831, 9.026], [5.464, 5.202, 9.464], [1.342, 6.089, 11.754], [7.697, 0.242, 5.578], [0.991, 2.1, 11.207], [8.454, 5.959, 5.933], [7.255, 1.045, 11.037], [2.348, 4.869, 11.486], [4.941, 5.882, 12.889], [3.634, 6.554, 7.915], [2.22, 6.694, 5.751], [9.836, 2.34, 11.338], [1.938, 1.7, 6.666], [7.77, 4.581, 5.343], [6.352, 8.117, 5.837], [4.83, 7.526, 5.693], [7.93, 5.817, 10.022], [5.893, 0.287, 10.49], [7.367, 3.471, 10.598], [3.028, 2.708, 5.964], [8.912, 8.865, 8.821], [9.163, 5.741, 8.992], [8.655, 2.882, 6.86], [8.98, 1.902, 9.105], [4.704, 7.483, 12.847], [3.608, 5.095, 12.451], [2.028, 2.022, 9.919], [8.361, 2.178, 10.586], [7.491, 9.409, 8.22], [9.236, 10.458, 5.134], [0.541, 7.594, 7.651], [1.313, 9.547, 11.28], [6.641, 9.567, 5.105], [3.904, 3.24, 8.312], [10.012, 4.357, 8.682], [6.46, 9.83, 9.35], [6.643, 8.289, 7.42], [4.084, 6.086, 9.396], [6.687, 4.939, 10.506], [2.773, 9.019, 11.697], [7.672, 0.173, 7.212], [0.217, 8.505, 11.906], [0.144, 10.117, 7.419], [0.609, 8.67, 5.25], [5.844, 3.1, 6.549], [0.024, 8.908, 8.499], [0.727, 7.261, 6.051], [7.322, 1.73, 5.025], [0.019, 6.941, 11.504], [1.601, 3.472, 11.869], [2.893, 5.132, 9.983], [1.306, 0.767, 5.494], [0.179, 10.134, 5.788], [4.278, 8.436, 11.583], [0.671, 2.4, 7.467], [9.591, 6.46, 12.809], [3.73, 6.478, 6.317], [7.495, 7.1, 5.291], [4.655, 1.217, 9.896], [7.357, 3.101, 5.932], [9.908, 1.798, 23.341], [4.477, 1.567, 20.686], [7.497, 7.087, 26.547], [0.206, 7.483, 19.004], [7.04, 1.149, 19.422], [8.645, 1.838, 26.974], [2.227, 0.229, 19.49], [8.971, 3.589, 25.162], [7.791, 3.354, 21.678], [6.294, 3.806, 18.366], [3.394, 5.334, 26.972], [0.997, 3.585, 24.969], [0.958, 8.837, 26.927], [5.222, 0.172, 22.421], [1.639, 9.028, 22.124], [8.646, 8.836, 26.975], [8.602, 1.915, 20.564], [6.246, 3.59, 24.962], [8.892, 10.359, 22.801], [6.148, 3.726, 22.811], [1.46, 4.749, 19.873], [7.497, 3.588, 26.548], [3.4, 8.841, 26.971], [6.204, 8.839, 26.916], [4.836, 8.84, 25.441], [5.532, 9.677, 20.493], [10.088, 8.838, 25.452], [3.4, 1.838, 26.971], [5.268, 5.228, 14.353], [3.716, 3.588, 25.154], [7.833, 8.641, 22.571], [2.316, 2.88, 19.496], [4.58, 0.618, 18.147], [3.721, 7.088, 25.162], [5.172, 4.164, 21.137], [4.836, 1.84, 25.441], [7.5, 0.086, 26.548], [0.956, 1.839, 26.929], [10.088, 1.839, 25.454], [2.25, 3.586, 26.551], [6.458, 7.331, 22.863], [7.216, 0.823, 22.041], [8.969, 7.091, 25.156], [6.2, 5.338, 26.919], [2.25, 7.088, 26.552], [6.247, 7.086, 24.96], [0.999, 7.09, 24.968], [10.074, 5.001, 23.214], [3.72, 0.09, 25.155], [2.083, 4.498, 21.93], [1.288, 8.399, 17.41], [2.255, 0.087, 26.553], [8.955, 10.456, 14.582], [5.702, 5.462, 19.717], [6.597, 9.277, 17.939], [1.614, 6.907, 14.273], [7.412, 5.54, 22.846], [0.952, 5.342, 26.92], [6.024, 6.685, 17.999], [8.642, 5.34, 26.971], [4.834, 5.337, 25.443], [8.91, 5.133, 21.499], [6.204, 1.84, 26.915], [1.022, 5.817, 18.294], [4.887, 5.337, 23.382], [0.644, 3.364, 22.861], [9.652, 0.371, 21.043], [8.973, 0.088, 25.162], [0.998, 0.087, 24.972], [6.248, 0.087, 24.962], [3.593, 5.851, 21.901], [10.084, 5.341, 25.447], [7.025, 1.371, 16.885], [7.347, 7.877, 15.883], [3.864, 2.697, 13.745], [3.938, 8.431, 18.526], [2.751, 1.462, 20.486], [10.451, 6.122, 20.547], [10.488, 6.575, 14.452], [5.113, 8.866, 23.316], [5.061, 3.018, 16.174], [7.606, 5.695, 20.053], [1.11, 10.335, 15.086], [6.562, 2.653, 13.882], [10.317, 5.122, 15.233], [5.186, 3.364, 14.531], [3.588, 9.206, 15.907], [10.44, 9.101, 23.228], [9.792, 0.004, 17.166], [8.0, 3.672, 16.089], [8.881, 2.705, 18.575], [1.022, 8.623, 20.336], [3.38, 6.575, 16.574], [3.312, 5.607, 19.889], [7.584, 7.22, 17.405], [5.865, 10.417, 18.954], [5.351, 6.86, 21.184], [3.192, 10.337, 21.966], [1.689, 1.806, 21.833], [10.104, 9.85, 15.644], [7.5, 2.876, 17.47], [10.208, 3.484, 20.9], [9.894, 7.938, 15.472], [2.585, 7.404, 22.437], [3.058, 8.143, 17.098], [8.459, 5.819, 17.142], [5.057, 1.995, 23.299], [8.824, 8.058, 18.421]]}, "structure_after_r2SCAN": {"cell_angstrom": [10.5, 10.5, 32.0], "elements": "O O O O Si O Si O O O O O Si O O Si Si Si O Si Si O O O Si O Si O O Si O O O Si O O O O O Si Si O O Si O O O O O Si Si O O O O O O Si Si O Si O O O Si Si O O Si O O Si O O Hf Hf O O O O O O O O O Hf Hf O Hf O Hf Hf Hf Hf O O Hf O Hf O O O O O O O O Hf Hf O Hf Hf Hf O O O Hf O O O O O O Hf O Hf O O O O O O Hf Hf O O O Hf O O O O Hf Hf O O O O Tc O Tc O O O O O O Tc O O O O O O O O Tc Tc O O O Tc Tc O O O Tc O O O", "tags": "101100001101111010111001000011101101111100010001011101000000111001010010112112121122211212111222212212111212222211222221211211111212212111122212111111111111111111111111111111111111", "positions_angstrom": [[4.271, 7.498, 10.254], [8.443, 6.073, 7.566], [6.229, 5.479, 12.054], [5.228, 9.75, 11.537], [9.724, 2.888, 8.048], [2.887, 0.908, 7.752], [4.263, 3.494, 6.72], [10.034, 6.24, 5.556], [0.975, 9.338, 9.718], [1.076, 0.565, 11.792], [4.219, 4.968, 6.053], [10.168, 6.666, 9.951], [3.392, 1.83, 9.028], [5.419, 5.222, 9.567], [1.348, 6.109, 11.879], [7.697, 0.242, 5.578], [0.99, 2.098, 11.213], [8.454, 5.959, 5.933], [7.238, 1.074, 11.04], [2.34, 4.888, 11.538], [4.93, 5.913, 12.934], [3.634, 6.554, 7.915], [2.22, 6.694, 5.751], [9.836, 2.362, 11.32], [1.938, 1.7, 6.666], [7.77, 4.581, 5.343], [6.352, 8.117, 5.837], [4.83, 7.526, 5.693], [7.901, 5.839, 9.997], [5.892, 0.296, 10.488], [7.365, 3.508, 10.653], [3.028, 2.708, 5.964], [8.91, 8.85, 8.806], [9.162, 5.741, 9.003], [8.655, 2.882, 6.86], [8.945, 1.933, 9.109], [4.644, 7.504, 12.815], [3.671, 5.024, 12.436], [2.034, 2.001, 9.927], [8.347, 2.209, 10.598], [7.491, 9.409, 8.22], [9.236, 10.458, 5.134], [0.541, 7.594, 7.651], [1.252, 9.52, 11.317], [6.641, 9.567, 5.105], [3.904, 3.24, 8.312], [10.012, 4.357, 8.682], [6.486, 9.838, 9.363], [6.643, 8.289, 7.42], [4.046, 6.113, 9.423], [6.68, 4.982, 10.578], [2.732, 9.042, 11.711], [7.672, 0.173, 7.212], [0.178, 8.46, 11.946], [0.144, 10.117, 7.419], [0.609, 8.67, 5.25], [5.844, 3.1, 6.549], [0.024, 8.908, 8.499], [0.727, 7.261, 6.051], [7.322, 1.73, 5.025], [-0.007, 6.897, 11.541], [1.602, 3.471, 11.86], [2.829, 5.191, 10.012], [1.306, 0.767, 5.494], [0.179, 10.134, 5.788], [4.233, 8.464, 11.567], [0.671, 2.4, 7.467], [9.364, 6.302, 12.589], [3.73, 6.478, 6.317], [7.495, 7.1, 5.291], [4.664, 1.224, 9.873], [7.357, 3.101, 5.932], [8.969, 1.471, 24.638], [3.572, 1.184, 21.905], [6.555, 6.749, 27.843], [-0.824, 7.18, 20.444], [6.004, 0.836, 20.646], [7.703, 1.499, 28.27], [1.206, -0.022, 20.844], [8.029, 3.25, 26.458], [6.776, 2.984, 22.968], [5.294, 3.561, 19.602], [2.453, 4.995, 28.268], [0.055, 3.246, 26.265], [0.016, 8.498, 28.223], [4.293, -0.172, 23.716], [0.711, 8.75, 23.452], [7.704, 8.497, 28.271], [7.613, 1.541, 21.871], [5.304, 3.251, 26.258], [7.953, 10.019, 24.131], [5.152, 3.394, 24.11], [0.586, 4.486, 21.12], [6.556, 3.249, 27.844], [2.459, 8.502, 28.267], [5.263, 8.5, 28.212], [3.895, 8.501, 26.737], [4.548, 9.261, 21.745], [9.147, 8.5, 26.748], [2.458, 1.5, 28.266], [5.15, 5.496, 14.497], [2.774, 3.249, 26.45], [6.892, 8.296, 23.906], [1.384, 2.61, 20.796], [3.491, 0.098, 19.43], [2.779, 6.75, 26.458], [4.207, 3.827, 22.404], [3.894, 1.501, 26.737], [6.558, -0.252, 27.844], [0.014, 1.501, 28.225], [9.146, 1.5, 26.75], [1.308, 3.248, 27.847], [5.509, 7.003, 24.182], [6.272, 0.444, 23.283], [8.028, 6.752, 26.452], [5.258, 5.0, 28.215], [1.308, 6.749, 27.848], [5.305, 6.748, 26.256], [0.057, 6.752, 26.264], [9.096, 4.676, 24.487], [2.778, -0.248, 26.45], [1.055, 4.279, 23.149], [-0.468, 7.908, 18.037], [1.313, -0.251, 27.849], [7.853, 9.467, 15.701], [4.707, 5.154, 21.03], [5.594, 8.934, 19.223], [0.792, 5.607, 14.538], [6.422, 5.175, 24.15], [0.011, 5.004, 28.216], [5.213, 6.346, 19.197], [7.701, 5.002, 28.267], [3.892, 4.999, 26.739], [7.899, 4.733, 22.807], [5.262, 1.502, 28.211], [0.297, 5.794, 19.597], [3.894, 4.99, 24.67], [-0.327, 3.048, 24.151], [8.707, 0.045, 22.366], [8.031, -0.251, 26.458], [0.057, -0.252, 26.268], [5.306, -0.252, 26.258], [2.624, 5.564, 23.221], [9.142, 5.002, 26.743], [5.824, 1.289, 18.031], [7.064, 7.627, 17.48], [3.12, 3.405, 14.656], [2.213, 7.644, 19.33], [1.833, 1.186, 21.8], [9.417, 5.729, 21.767], [9.662, 5.874, 14.404], [4.17, 8.523, 24.598], [4.454, 4.019, 16.939], [6.619, 5.396, 21.367], [-0.202, 9.99, 16.335], [5.73, 2.695, 14.873], [8.844, 4.47, 14.796], [4.602, 3.874, 15.272], [1.947, 8.358, 16.763], [9.489, 8.766, 24.514], [8.37, -0.438, 18.207], [7.133, 3.521, 17.438], [7.861, 2.304, 19.843], [0.127, 8.292, 21.648], [1.717, 5.762, 17.31], [2.406, 5.311, 21.181], [6.861, 6.896, 18.994], [4.86, 10.068, 20.242], [4.379, 6.531, 22.497], [2.265, 10.044, 23.238], [0.894, 1.586, 23.22], [8.936, 9.221, 16.899], [6.515, 2.654, 18.728], [9.197, 3.108, 22.224], [9.221, 7.173, 15.41], [1.653, 7.137, 23.755], [1.36, 7.287, 17.916], [7.906, 5.571, 18.922], [4.107, 1.651, 24.576], [7.722, 7.874, 20.21]]}, "run_times": ["melt and quench of 2 cells with the learned potential PET-MAD, 64 runs (180 atoms): 2,883 to 8,793 s each on 4 vCPUs (AMD EPYC, Intel Xeon).", "r²SCAN relaxation, 114 runs (180 atoms): 167 to 1,161 s each on 16 vCPUs (AMD EPYC, Intel Xeon).", "HSE06 single point, 4 runs (180 atoms): 916 to 1,909 s each on 16 vCPUs (AMD EPYC, Intel Xeon).", "r²SCAN relaxation (180 atoms): 895 s on 16 vCPUs (AMD EPYC)."]}